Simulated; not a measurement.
{"formula": "Sc5SiSe5", "space_group": "C2/m", "property": "electric field gradients and quadrupole couplings", "method": {"name": "r²SCAN", "program": "dft", "known_error": "In our tests on 74 crystals, 83 quadrupole couplings of various elements lay typically 10% from the measured ones, and within 25% four times in five, though small ones can be far off."}, "notes": ["The gradients are for atoms at rest. Vzz is the tensor's principal value of largest size. A coupling is the size of eQVzz/h, for the isotope's tabulated quadrupole moment Q (Stone, IAEA, INDC(NDS)-0833, 2021). A site's number counts its element's sites in the structure's order."], "caution": "Some of these results are doubtful; see the notes after them.", "values": {"sites": {"Sc1": {"Vzz_1e21_V_per_m2": -3.31, "asymmetry": 0.1, "Vzz_axis": "along b (towards a neighbouring Si)", "isotope": "45Sc", "quadrupole_coupling_size_MHz": 17.6, "highest_NQR_line_MHz": 3.77}, "Sc2": {"Vzz_1e21_V_per_m2": -1.73, "asymmetry": 0.22, "Vzz_axis": "along its bonds to Se and Si", "isotope": "45Sc", "quadrupole_coupling_size_MHz": 9.2, "highest_NQR_line_MHz": 1.96}, "Sc3": {"Vzz_1e21_V_per_m2": -2.08, "asymmetry": 0.91, "Vzz_axis": "along its bonds to Se and Si", "isotope": "45Sc", "quadrupole_coupling_size_MHz": 11.0, "highest_NQR_line_MHz": 2.16}, "Si": {"Vzz_1e21_V_per_m2": 0.87, "asymmetry": 0.25}, "Se1": {"Vzz_1e21_V_per_m2": -8.09, "asymmetry": 0.29}, "Se2": {"Vzz_1e21_V_per_m2": -3.38, "asymmetry": 0.38}, "Se3": {"Vzz_1e21_V_per_m2": -3.81, "asymmetry": 0.22}}}, "structure": {"cell": {"a": 12.207, "b": 5.439, "c": 7.687, "beta": 108.45}, "sites": [["Sc", "2a", 0, 0, 0], ["Sc", "4i", 0.339, 0, 0.671], ["Sc", "4i", 0.3413, 0, 0.1699], ["Si", "2b", 0, 0.5, 0], ["Se", "2d", 0, 0.5, 0.5], ["Se", "4i", 0.1703, 0, 0.334], ["Se", "4i", 0.1697, 0, 0.8362]], "relaxed_in": "r²SCAN", "starting_structure": "a calculated one from the Alexandria database"}, "ground_state": {"method": "r²SCAN", "program": "dft", "energy_above_hull_meV_per_atom": 1, "magnetic_order": "none"}, "notes_on_the_results": {"notes": ["At Si, Se1, Se2 and Se3, a coarser mesh of k-points may change the gradient by up to a quarter, or by 0.04 × 10²¹ V/m² where it is small.", "Where the asymmetry is near 1, Vzz's sign and axis say little."]}, "run_times": {"this_property": ["r²SCAN single point with electric field gradients, 2 runs (11 atoms): 10 s (420 k-points) and 15 s (972 k-points) on 16 vCPUs (AMD EPYC)."]}}